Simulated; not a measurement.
{"formula": "Ag2BeSnS4", "space_group": "I-4", "property": "Bader charges", "method": {"name": "r²SCAN, with Bader's analysis of the density", "program": "our DFT code", "known_error": "In our tests on over 100 crystals, our DFT code's and VASP's mean charges of an element differed by 0.01 e in the median, and by about 0.3 e at most, in perchlorates, where our DFT code's match a calculation with all the electrons."}, "notes": ["A Bader charge is not an oxidation state: in a salt it's usually smaller, and in an alloy it also counts how the atoms share the space.", "Our own script averages the atoms' charges, and gives any maximum of the density on a bond between two like atoms of a non-metal or metalloid to those atoms.", "The values leave out spin–orbit coupling.", "The remaining notes are on the crystal's structure and ground state.", "r²SCAN puts Cu's and Ag's filled d levels too high, so such a compound's gap is typically 0.6 to 1.1 eV too narrow, and can close."], "structure": {"cell": {"a": 5.734, "c": 10.321}, "sites": [["Ag", "2a", 0, 0, 0], ["Ag", "2c", 0, 0.5, 0.25], ["Be", "2b", 0, 0, 0.5], ["Sn", "2d", 0, 0.5, 0.75], ["S", "8g", 0.2079, 0.2273, 0.6133]], "relaxed_in": "r²SCAN", "starting_structure": "a calculated one from the Alexandria database"}, "values": {"mean_charges_e": {"Ag": 0.44, "Be": 1.68, "Sn": 1.59, "S": -1.04}, "mean_basin_volumes_Å3": {"Ag": 21.6, "Be": 2.0, "Sn": 18.2, "S": 26.6}}, "ground_state": {"method": "r²SCAN", "program": "our DFT code", "energy_above_hull_meV_per_atom": 2, "magnetic_order": "none"}, "run_times": {"this_property": ["Our DFT code, r²SCAN single point with Bader charges (8 atoms, 245 k-points): 21 s on 4 vCPUs (AMD EPYC)."]}}